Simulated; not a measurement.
{"formula": "Ga7BN8", "space_group": "Cm", "property": "point defect", "of": {"defect": "Mg on Ga's site", "site": ["Ga", "4b", 0.3446, 0.2446, 0.1737]}, "method": {"name": "r²SCAN supercell at one k-point, searched from several starting structures in PBEsol, relaxed in VASP, given its energies by single points in our DFT code, corrected for its size, and set against HSE06's band edges, with VASP's changes of energy in a larger supercell of 128 atoms", "program": "VASP 6.6.1 for the supercells' structures, with our DFT code for their energies, our DFT code for the band edges and the permittivity, and pydefect 0.10.1 for the correction", "known_error": "Twenty-four acceptors' levels were 0.26 eV from measured ones on average, and mostly too deep, and localised holes were up to 0.8 eV too deep; formation energies were 0.5 eV off for Schottky and Frenkel pairs, nearly all in halides, and a like calculation of neutral oxygen vacancies was 0.8 eV off; those tests had no larger supercell, with which 21 acceptors' error fell from 0.22 to 0.16 eV. All those tests but the oxygen vacancies' had VASP's energies for the supercells, and not our DFT code's. The cells weren't relaxed again in our DFT code, which would usually change the energies only slightly."}, "notes": ["The remaining notes are on the crystal's structure and ground state.", "The gap in r²SCAN is typically 20 to 30% too narrow, by our tests."], "caution": "Some of these results are doubtful; see the notes after them.", "values": {"host_band_gap_eV": 3.4, "stable_charges": null, "transition_levels": [{"charges": "0/-1", "above_valence_band_eV": null, "below_conduction_band_eV": null}], "formation_energy_with_fermi_level_at_valence_band_top_eV": {"0": null, "-1": 2.33}, "formation_energy_with_fermi_level_in_mid_gap_eV": 0.63, "growth_for_these_energies": {"favours_the_defect": "most", "chemical_potentials_from_elements_at_0_K_eV": {"Mg": -0.85, "Ga": -0.28}, "in_equilibrium_with": ["the phases into which the crystal would decompose, in its place", "N₂ gas at 1000 K and 1 bar", "solid BN from the Materials Project", "solid Mg₃N₂ from the Materials Project"]}, "unpaired_electrons": {"0": 1, "-1": 0}}, "structure": {"cell": {"a": 10.127, "b": 6.215, "c": 7.377, "beta": 133.1}, "sites": [["Ga", "2a", 0, 0, 0], ["Ga", "2a", 0.0972, 0, 0.6761], ["Ga", "2a", 0.5184, 0, 0.0025], ["Ga", "4b", 0.2661, 0.2506, 0.5136], ["Ga", "4b", 0.3446, 0.2446, 0.1737], ["B", "2a", 0.5934, 0, 0.6744], ["N", "2a", 0.3287, 0, 0.0038], ["N", "2a", 0.4301, 0, 0.6711], ["N", "2a", 0.792, 0, 0.9683], ["N", "2a", 0.9101, 0, 0.6752], ["N", "4b", 0.0777, 0.2775, 0.5267], ["N", "4b", 0.1548, 0.2452, 0.1754]], "relaxed_in": "r²SCAN", "starting_structure": "an ordered model of a disordered alloy, made by putting other elements into a structure from the Materials Project or the Crystallography Open Database and relaxing it with the learned potential PET-OMat"}, "ground_state": {"method": "r²SCAN", "program": "our DFT code", "energy_above_hull_meV_per_atom": 136, "magnetic_order": "none"}, "notes_on_the_results": {"notes": ["Charges from +3 to −1 were calculated, in a supercell of 64 atoms whose images lie 9.6 Å apart. There, at one mean-value k-point, away from Γ, VASP relaxed 65 defect structures with PBEsol, and then, with r²SCAN, the best at each charge that the defect held. A relaxation stops, often at its first step in the second functional, once it is predicted to gain under 4 meV more in the first or 8 meV in the second, and that gain is counted. One that runs out of steps may have up to 50 meV left. The size correction (after Kumagai and Oba) uses a static permittivity of 10.2 to 10.7 by axis. Each of three sites of Ga had its own search through the charges. The numbers here are for the site Ga5, on which the defect costs least in r²SCAN, to within 0.05 eV, at a charge of +1. Of the five sites that Ga has, only three were calculated.", "Aligned by the mean electrostatic potential, HSE06's valence-band top lies 0.57 eV below r²SCAN's, and its conduction-band bottom 0.30 eV above r²SCAN's, whose gap is 2.53 eV with the supercell's settings. Unless it is said below, a deep level stays put while those edges move, so its depth changes by that edge's shift.", "The formation energies and levels are from single points in our DFT code with r²SCAN, at the same k-point, on the structures that VASP relaxed: the perfect cell's and the defect's at charges of +3, +2, +1, 0 and −1, and also as the trapped hole distorts it. The elements' energies are our DFT code's too, as the chemical potentials are. The structures, the spins, the orbitals that decide which states count, the changes in the larger supercell and the relaxation that follows a capture are VASP's. So are r²SCAN's own gap and band edges above. Any other structure's energy is VASP's, plus the two codes' difference at the nearest of those charges.", "With r²SCAN, VASP also relaxed the states that are stable or nearly so in a larger supercell, of 128 atoms whose images lie 11.9 Å apart, and corrected them likewise. That changed their energies by +0.26 eV at +1, +0.20 eV at 0, −0.12 eV at 0 with the hole trapped and +0.03 eV at −1. The results include those changes, while the structures, the relaxation that follows a capture and any other state's energy are the first cell's. Counting from the valence-band top, the first cell alone gave (+1/−1) at 0.72 eV. Not all of that is settled. A still larger cell might move (+1/−1) by up to as much again, either way.", "At a charge of −1, it has 4 N at 1.98 to 2.08 Å, where Ga had 4 N at 1.91 to 2.00 Å. At a charge of +1, it has 4 N at 1.95 Å, where Ga had 4 N at 1.91 to 2.00 Å, and 2 N atoms have moved 1.1 to 1.2 Å off their sites.", "These energies put the crystal 136 meV per atom above its competing phases of other formulas, so it is taken as level with them, which narrows the chemical potentials' range or fixes them.", "The following capture's numbers are only for information, and aren't settled, since the energy of one of its two charges isn't. At a charge of 0 the defect can capture an electron from the conduction-band bottom, which frees 3.01 eV. The atoms then move, by 1.9 amu^½ Å in mass-weighted distance, and give 1.08 eV to phonons, so the emission peaks at 1.93 eV. Of that relaxation, 0.19 eV is the correction for the cell's size, mostly for the ions' polarisation beyond it. The motion and its forces are only those within the cell. By the forces that set off that motion, the phonons' mean energy is 53 meV, and so the Huang–Rhys factor is 20. That makes the band 0.57 eV wide at half its height in the cold, and 0.64 eV at 300 K. The two states' parabolas cross 0.86 eV up, which is the classical barrier to capture without light. Any error in HSE06's gap passes into these energies. This capture is at the level (0/−1), 0.39 eV above the valence-band top and 3.01 eV below the conduction-band bottom. That isn't among the levels above, since the state at a charge of 0 misses being stable by 0.22 eV where it comes nearest. In that state the hole traps itself. 50% of its orbital is on one N, with 7% on another N nearby. The first N's 3 bonds to Ga, of 1.87 Å, lengthen by 0.10 Å, and its bond to Mg, of 1.98 Å, lengthens by 0.24 Å.", "The levels on the other sites are only for information, and are from r²SCAN's energies in the first supercell, counted from HSE06's valence-band top. On Ga4 it costs 0.19 eV more in mid-gap, and has (0/−1) at 0.91 eV. On Ga3 it costs 0.29 eV more in mid-gap, and has (0/−1) at 0.43 eV.", "These further numbers aren't settled. A state at a charge of +2 isn't counted, since this method can't put a further, loosely held hole on the same footing as the trapped first one. If it is counted, then by r²SCAN's own states, at +3, +2, +1, 0 and −1, without the trapped one, (+2/−1) lies 0.73 eV above the valence-band top.", "The charge 0 misses being stable by 0.22 eV. But its hole is taken to move with the valence-band top from r²SCAN to HSE06, which adds 0.57 eV, while those at +1 aren't, in much the same structure. So it may be stable, and its energy and levels aren't settled. Whether a charge more positive than 0 is stable isn't known, since that turns on an energy that this method can't give.", "These numbers aren't settled, and are only for information. The charges that came out stable are +1 and −1. With the Fermi level at the valence-band top, the formation energy came out at 1.11 eV at a charge of +1 and 1.94 eV at 0. A localised carrier's energy is from an orbital of the distorted cell without it, and moves with its band edge from r²SCAN to HSE06. Counted from the valence-band top, the runs put the level (+1/−1) at 0.61 eV.", "N₂ is taken as no richer than at 1000 K and 1 bar, and all else is at 0 K. With the Fermi level less than 1.07 eV below the conduction-band bottom its energy is below zero, so it would form until it had pushed the Fermi level back. No growth is in equilibrium with so unstable a crystal. Its own atoms' chemical potentials are on average 0.14 eV higher than those that are used, and one element's may be several times that, which would shift the formation energies, but not the levels.", "This Mg has no valence electron left to give once the defect's charge is −1, so at +1 the further holes are on the host's atoms, some of which may have formed a new bond. Only the nearest neighbours are listed, so longer bonds may be left out. An element's sites are numbered in the order in which the structure lists them. HSE06 often makes so wide a gap too narrow, by a few tenths of an eV or, in the widest, by over 2 eV, so levels may lie further from one edge or both than is given, and one just inside the true gap may be missed. The edges' error also passes into the formation energies of charged states, and of those with a shallow or localised carrier."]}, "run_times": {"this_property": ["Our DFT code, r²SCAN single point, 8 runs: from 9 s (16 atoms, 63 k-points) to 76 s (64 atoms, 1 k-point, charged cell) on 4 vCPUs, summing to 5.7 min.", "Our DFT code, HSE06 single point with band energies (16 atoms, 63 k-points, bands at 2 k-points): 90 s on 16 vCPUs (AMD EPYC).", "Our DFT code, r²SCAN single point with band energies, 2 runs (16 atoms, 108 k-points): 35 s (bands at 4 k-points) and 72 s (bands at 14 k-points) on 4 vCPUs (Intel Xeon).", "Our DFT code, r²SCAN DFPT Γ-point phonons, permittivity and Born charges with their ground state (16 atoms, 100 k-points, further k-points of its own for the field's response): 64 s on 16 vCPUs (AMD EPYC).", "pydefect, finite-size charge corrections, 81 runs: 2 to 4 s each on 4 vCPUs, summing to 3.3 min.", "Its runs, timed or not, include those on the perfect crystal, and any on an element, but not those behind its hull of competing phases."]}}